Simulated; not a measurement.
{"property": "hyperfine couplings of a paramagnetic defect, as ESR and ENDOR would see them", "host": "monoclinic HfO₂", "formula": "HfO2", "defect": "Ti on a site of Hf next to Y on a site of Hf", "symbol": "Ti_Hf–Y_Hf", "charge": 0, "spin_S": "1/2", "method": "Every coupling is calculated by DFT, and not measured, in the plane-wave PAW program VASP 6.6.1 (a patched build), with the tensors as in Szász, Hornos, Marsman and Gali (Phys. Rev. B 88, 075202). Each is under its method's name: the screened hybrid HSE06; DD-PBE0, an unscreened hybrid with a share of 1/ε∞ = 0.22 of exact exchange (with ε∞ from r²SCAN in our DFT code); the meta-GGA r²SCAN; or the GGA PBEsol. With less exact exchange a trapped carrier tends to spread further. The cell has 144 sites, on r²SCAN's lattice from our DFT code, with the Γ point alone, a cutoff of 400 eV and the PAW files Hf_sv, O, Ti_sv and Y_sv. The starting structure and the spin came from an earlier search over sites, shapes and spins, in r²SCAN and HSE06 in our DFT code. HSE06 relaxed it at that spin, aiming at forces under 0.05 eV/Å. Each method was then made self-consistent at that one structure and spin, from HSE06's orbitals. The contact term includes VASP's perturbative term for the core's polarisation at O and Ti, which VASP finds with a GGA's potential in every method. It leaves out the frozen core's polarisation at Hf and Y. No quadrupole coupling is given for Hf, as the field gradient there depends too much on the PAW file or on spin–orbit coupling. The calculation is scalar-relativistic, with no spin–orbit coupling, and so has no g shift and no orbital term. It has no vibrations either. Nuclear spins, moments and abundances are from EasySpin's table, after Stone (IAEA INDC(NDS)-0658 and 0650).", "lab_check": "For nuclei other than transition-metal guests' own, the method passed its check against 73 measured couplings of 45 centres: HSE06's median error in a coupling's size was 7%, with 65 within 30%. DD-PBE0's was 7%, r²SCAN's 10% and PBEsol's 19%. HSE06's median error in 16 measured quadrupole couplings' sizes was 8%, and 58 of 71 centres had the point group of their source's model. Signs weren't checked, and many of the measured values were read from abstracts or from others' tables. Another 8 measured centres have no finished calculation.", "known_error": "In tests in HSE06 on a few centres, the largest coupling of the atom with the most spin changed by up to 7% in a cell twice as large (5 centres, in SiC, AlN, Si₃N₄ and HfO₂), by up to 3% with a higher cutoff and finer grids (9 centres), and by under 1% when relaxed further (10). In the first two of those tests, weaker couplings changed by up to 11% and 6%. All of those were at the Γ point. For five more centres in smaller cells of InGaZnO₄, In₂O₃ and ZnO, three of them at a mean-value point, the higher cutoff and finer grids changed none by over 4%. In narrower gaps the spin reaches further, and the errors are larger: for Se⁺ in Si, in PBEsol, 512 sites on a mesh changed the nearest Si's coupling by about 20%, and a weaker one by over a factor of two. Each PAW file was tested on a few small radicals or free ions, against all-electron X2C in PySCF in the same functional, with the coupling's operator by our own code. Each isotope below has VASP's error in a for the worst test with s-like spin, and for the worst with pure p or d spin, whose a comes from polarisation alone, where there was such a test. Those errors are percentages of the all-electron HSE06 value, and a positive one lies on the side away from zero. With p or d spin, much of r²SCAN's and PBEsol's difference from HSE06 in a is this error in the core's treatment, so b and the atoms' spins compare the functionals more fairly. The field gradients weren't tested in that way. Quadrupole couplings of B, Zn, Ga, Ge and In may be somewhat off. Searching 61 defects again, with three times the random moves, found a lower state at 7 of their 183 stable charges (4%).", "definitions": "Couplings are for H = S·A·I, with the state's whole spin S, and include the sign of the isotope's magnetic moment. The isotropic part a is the contact term. The axial part b is half of the dipolar principal value of largest size, so an axial tensor has a + 2b along its axis and a − b across it. At g = 2, 28.0 MHz splits a line by 1 mT. Vzz is the electric field gradient's principal value of largest size, and η is |Vxx − Vyy|/|Vzz|. In the methods other than HSE06, b and Vzz are from the principal values whose axes lie nearest to HSE06's. An atom's spin is the net spin, in electrons, of all the space that is nearer to it than to any other atom, so a vacancy's is shared among its neighbours. The parts by angular momentum are those within its PAW sphere, which misses much of a diffuse orbital and can take in some of a neighbour's. Places are in Å from the defect's middle. They and the axes are in the Cartesian frame of the primitive cell below. A small v is a vacancy.", "notes": ["The search met a lower state, at this charge or another, in which the host had rearranged further or another defect had formed. That state wasn't taken as a start."], "structure_in_HSE06": {"in_words": "One Ti lies on a 7-fold site of Hf, with 6 O at 1.84 to 2.15 Å. One Y lies on a 7-fold site of Hf, with 7 O at 2.15 to 2.46 Å. Those two atoms are 3.88 Å apart.", "atoms_as_element_x_y_z_spin": ["Ti 1.37 -1.34 -0.31 -0.02", "Y -1.37 1.34 0.31 0.01", "O -0.22 -2.27 -0.41 0.01", "O 0.73 0.11 0.70 0.28", "O 0.69 -0.55 -1.97 0.00", "O 2.51 -2.73 -1.32 0.00", "O 2.12 -2.50 1.24 0.02", "O -0.20 2.97 -0.45 0.00", "O 2.98 -0.11 -1.05 0.00", "O -2.13 -0.16 -1.16 0.00", "O -0.63 2.06 2.28 0.00", "O -3.03 2.55 1.35 0.00", "O -2.57 -0.22 1.55 0.00", "O -2.59 2.47 -1.36 0.00", "O 2.75 0.03 1.70 0.66"]}, "spin_on_all_atoms_by_element": {"HSE06": {"Hf": -0.03, "O": 1.04, "Ti": -0.02, "Y": 0.01}, "DD-PBE0": {"Hf": -0.03, "O": 1.04, "Ti": -0.02, "Y": 0.01}, "r²SCAN": {"Hf": -0.03, "O": 1.04, "Ti": -0.02, "Y": 0.01}, "PBEsol": {"Hf": -0.02, "O": 1.03, "Ti": -0.02, "Y": 0.01}}, "isotopes": {"⁸⁹Y": {"I": "1/2", "γ/2π_MHz/T": -2.095, "natural_abundance_percent": 100.0, "tests_on_radicals": {"with pure d spin": "none", "with s-like spin": {"all_electron_a_in_HSE06_MHz": -782, "VASP's_error_percent": {"HSE06": 3, "r²SCAN": 4, "PBEsol": 3}}, "VASP's_error_in_b_in_HSE06_percent": 8}}, "⁴⁷Ti": {"I": "5/2", "γ/2π_MHz/T": -2.404, "Q_barn": 0.302, "natural_abundance_percent": 7.44, "tests_on_radicals": {"with pure d spin": {"all_electron_a_in_HSE06_MHz": 54.8, "VASP's_error_percent": {"HSE06": 21, "r²SCAN": -7}}, "with s-like spin": {"all_electron_a_in_HSE06_MHz": -40.1, "VASP's_error_percent": {"HSE06": -18, "r²SCAN": 28, "PBEsol": -20}}, "VASP's_error_in_b_in_HSE06_percent": 6}}, "¹⁷O": {"I": "5/2", "γ/2π_MHz/T": -5.774, "Q_barn": -0.0256, "natural_abundance_percent": 0.038, "tests_on_radicals": {"with s-like spin": {"all_electron_a_in_HSE06_MHz": -275, "VASP's_error_percent": {"HSE06": 3, "r²SCAN": 15, "PBEsol": 6}}, "with pure p spin": {"all_electron_a_in_HSE06_MHz": -58.8, "VASP's_error_percent": {"HSE06": 5, "r²SCAN": 69, "PBEsol": 19}}, "VASP's_error_in_b_in_HSE06_percent": 2}}, "¹⁷⁷Hf": {"I": "7/2", "γ/2π_MHz/T": 1.728, "Q_barn": 3.37, "natural_abundance_percent": 18.6, "tests_on_radicals": {"with pure d spin": "none", "with s-like spin": {"all_electron_a_in_HSE06_MHz": 511, "VASP's_error_percent": {"HSE06": 10, "r²SCAN": 10, "PBEsol": 12}}, "VASP's_error_in_b_in_HSE06_percent": -7}}}, "about_the_shells": "No symmetry was imposed on the runs. The approximate point group has those of the crystal's operations that keep the nearby atoms within 0.07 Å (0.2 Å in a flexible network, if its bonds match), and the main spins and their couplings within 15%, in HSE06 or on a mesh if one was run. Spins and tensors are averaged over it, since the supercell and its k-point often have less symmetry than the defect. Where they split like nuclei by more than that, the group found is too low. A shell is the nuclei of one element that lie about as far from the defect's middle and whose principal values match within about 5% of the largest, by symmetry or by chance. Its values are their mean, and its place, neighbours and axis are those of one of them. Only the defect's own atoms, those with the most spin and the most strongly coupled are given, and none that lies nearly as close to the defect's image in the next cell. The values are for one frozen structure, whose spin can be gathered on fewer atoms than ESR finds. A real centre that hops or tunnels between like distortions shows their average, and one on another of the host's sites may differ.", "approximate_point_group": "C1", "shells": [{"nucleus": "⁸⁹Y", "count": 1, "role": "the defect's own", "place_Å": "-1.37 1.34 0.31", "from_the_nearest_atom_with_the_most_spin_Å": 4.54, "neighbours": "7 O at 2.15 to 2.46 Å", "spin_on_each_atom": {"HSE06": 0.005, "DD-PBE0": 0.006, "r²SCAN": 0.006, "PBEsol": 0.006}, "spin_in_its_sphere_in_HSE06": {"s": 0.001, "p": 0.006, "d": 0.003, "f": 0.001}, "isotropic_a_MHz": {"HSE06": -6.48, "DD-PBE0": -6.6, "r²SCAN": -7.26, "PBEsol": -5.75}, "axial_b_MHz": {"HSE06": -1.49, "DD-PBE0": -1.53, "r²SCAN": -1.76, "PBEsol": -1.8}, "principal_values_in_HSE06_MHz": [-9.46, -5.0, -4.97], "axis_of_b_in_HSE06": "0.83 -0.54 0.15"}, {"nucleus": "⁴⁷Ti", "count": 1, "role": "the defect's own", "place_Å": "1.37 -1.34 -0.31", "from_the_nearest_atom_with_the_most_spin_Å": 2.79, "neighbours": "6 O at 1.84 to 2.15 Å", "spin_on_each_atom": {"HSE06": -0.022, "DD-PBE0": -0.022, "r²SCAN": -0.02, "PBEsol": -0.016}, "spin_in_its_sphere_in_HSE06": {"s": -0.001, "p": -0.002, "d": -0.021}, "isotropic_a_MHz": {"HSE06": 1.52, "DD-PBE0": 1.42, "r²SCAN": 2.11, "PBEsol": 0.8}, "core's_part_of_a_in_HSE06_MHz": -1.14, "axial_b_MHz": {"HSE06": 0.08, "DD-PBE0": 0.08, "r²SCAN": 0.07, "PBEsol": 0.02}, "principal_values_in_HSE06_MHz": [1.68, 1.49, 1.39], "axis_of_b_in_HSE06": "0.99 0.13 0.10", "quadrupole_coupling_eQVzz/h_MHz": {"HSE06": -16.1, "DD-PBE0": -16.1, "r²SCAN": -16.7, "PBEsol": -16.0}, "η_in_HSE06": 0.77}, {"nucleus": "¹⁷O", "count": 1, "role": "the one with the most spin in HSE06", "place_Å": "2.75 0.03 1.70", "neighbours": "3 Hf at 2.16 to 2.19 Å and 1 O at 2.26 Å", "spin_on_each_atom": {"HSE06": 0.659, "DD-PBE0": 0.648, "r²SCAN": 0.599, "PBEsol": 0.509}, "spin_in_its_sphere_in_HSE06": {"s": 0.012, "p": 0.558}, "isotropic_a_MHz": {"HSE06": -57.2, "DD-PBE0": -53.9, "r²SCAN": -89.5, "PBEsol": -33.2}, "core's_part_of_a_in_HSE06_MHz": 90.1, "axial_b_MHz": {"HSE06": -105, "DD-PBE0": -103, "r²SCAN": -96.1, "PBEsol": -79.7}, "principal_values_in_HSE06_MHz": [-267, 48.2, 47.4], "axis_of_b_in_HSE06": "0.74 0.29 0.60", "quadrupole_coupling_eQVzz/h_MHz": {"HSE06": -10.7, "DD-PBE0": -10.5, "r²SCAN": -9.37, "PBEsol": -7.37}, "η_in_HSE06": 0.11}, {"nucleus": "¹⁷O", "count": 1, "place_Å": "0.73 0.11 0.70", "from_the_nearest_atom_with_the_most_spin_Å": 2.26, "neighbours": "1 Ti at 1.87 Å, 1 Hf at 2.13 Å and 1 Y at 2.46 Å", "spin_on_each_atom": {"HSE06": 0.278, "DD-PBE0": 0.28, "r²SCAN": 0.277, "PBEsol": 0.271}, "spin_in_its_sphere_in_HSE06": {"s": 0.007, "p": 0.24}, "isotropic_a_MHz": {"HSE06": -39.9, "DD-PBE0": -37.6, "r²SCAN": -49.9, "PBEsol": -25.1}, "core's_part_of_a_in_HSE06_MHz": 39.3, "axial_b_MHz": {"HSE06": -45.0, "DD-PBE0": -45.2, "r²SCAN": -44.2, "PBEsol": -41.2}, "principal_values_in_HSE06_MHz": [-130, 5.79, 4.36], "axis_of_b_in_HSE06": "0.93 -0.02 0.37", "quadrupole_coupling_eQVzz/h_MHz": {"HSE06": -4.37, "DD-PBE0": -4.41, "r²SCAN": -4.17, "PBEsol": -3.99}, "η_in_HSE06": 0.75}, {"nucleus": "¹⁷⁷Hf", "count": 1, "place_Å": "1.03 1.00 2.61", "from_the_nearest_atom_with_the_most_spin_Å": 2.17, "neighbours": "7 O at 2.00 to 2.30 Å", "spin_on_each_atom": {"HSE06": -0.014, "DD-PBE0": -0.013, "r²SCAN": -0.012, "PBEsol": -0.009}, "spin_in_its_sphere_in_HSE06": {"s": -0.001, "p": -0.001, "d": -0.013}, "isotropic_a_MHz": {"HSE06": -20.1, "DD-PBE0": -19.3, "r²SCAN": -17.5, "PBEsol": -13.7}, "axial_b_MHz": {"HSE06": 0.84, "DD-PBE0": 0.83, "r²SCAN": 0.83, "PBEsol": 0.82}, "principal_values_in_HSE06_MHz": [-21.4, -20.5, -18.4], "axis_of_b_in_HSE06": "0.07 -0.62 0.78"}, {"nucleus": "¹⁷O", "count": 1, "place_Å": "4.42 2.08 2.19", "from_the_nearest_atom_with_the_most_spin_Å": 2.69, "neighbours": "3 Hf at 2.04 to 2.15 Å", "spin_on_each_atom": {"HSE06": 0.031, "DD-PBE0": 0.033, "r²SCAN": 0.043, "PBEsol": 0.052}, "spin_in_its_sphere_in_HSE06": {"s": 0.001, "p": 0.028}, "isotropic_a_MHz": {"HSE06": -4.73, "DD-PBE0": -4.48, "r²SCAN": -6.76, "PBEsol": -3.3}, "core's_part_of_a_in_HSE06_MHz": 4.64, "axial_b_MHz": {"HSE06": -5.72, "DD-PBE0": -5.9, "r²SCAN": -7.36, "PBEsol": -8.3}, "principal_values_in_HSE06_MHz": [-16.2, 1.05, 0.93], "axis_of_b_in_HSE06": "0.66 0.76 0.02", "quadrupole_coupling_eQVzz/h_MHz": {"HSE06": -0.59, "DD-PBE0": -0.56, "r²SCAN": -0.43, "PBEsol": -0.47}, "η_in_HSE06": 0.84}, {"nucleus": "¹⁷⁷Hf", "count": 1, "place_Å": "3.25 -1.65 2.96", "from_the_nearest_atom_with_the_most_spin_Å": 2.16, "neighbours": "7 O at 2.01 to 2.28 Å", "spin_on_each_atom": {"HSE06": -0.005, "DD-PBE0": -0.005, "r²SCAN": -0.006, "PBEsol": -0.004}, "spin_in_its_sphere_in_HSE06": {"d": -0.005}, "isotropic_a_MHz": {"HSE06": -13.2, "DD-PBE0": -13.0, "r²SCAN": -14.3, "PBEsol": -12.1}, "axial_b_MHz": {"HSE06": 0.58, "DD-PBE0": 0.59, "r²SCAN": 0.56, "PBEsol": 0.8}, "principal_values_in_HSE06_MHz": [-14.1, -13.5, -12.0], "axis_of_b_in_HSE06": "0.10 0.73 -0.67"}, {"nucleus": "¹⁷O", "count": 1, "place_Å": "4.94 -0.52 3.21", "from_the_nearest_atom_with_the_most_spin_Å": 2.72, "neighbours": "3 Hf at 2.05 to 2.13 Å", "spin_on_each_atom": {"HSE06": 0.025, "DD-PBE0": 0.025, "r²SCAN": 0.031, "PBEsol": 0.038}, "spin_in_its_sphere_in_HSE06": {"s": 0.001, "p": 0.022}, "isotropic_a_MHz": {"HSE06": -4.45, "DD-PBE0": -4.2, "r²SCAN": -5.62, "PBEsol": -2.53}, "core's_part_of_a_in_HSE06_MHz": 3.62, "axial_b_MHz": {"HSE06": -4.58, "DD-PBE0": -4.69, "r²SCAN": -5.61, "PBEsol": -6.22}, "principal_values_in_HSE06_MHz": [-13.6, 0.21, 0.05], "axis_of_b_in_HSE06": "0.78 -0.39 0.48", "quadrupole_coupling_eQVzz/h_MHz": {"HSE06": 0.8, "DD-PBE0": 0.76, "r²SCAN": 0.62, "PBEsol": 0.64}, "η_in_HSE06": 0.64}], "agreement_between_methods": {"about": "Each is against HSE06. The overlap is 1 − Σ|s − s′|/Σ(|s| + |s′|) over all atoms, and is 1 where their spins are the same. The counts and the mean are over the shells above that have a principal value of 5 MHz or more in HSE06, and the mean is of the changes' sizes, in the principal value whose axis lies nearest to that of HSE06's largest. DD-PBE0 has nearly HSE06's share of exact exchange in this host, so their agreement is little test.", "DD-PBE0": {"overlap_of_the_atoms'_spins": 0.99, "shells_with_the_same_sign_of_a": "7 of 7", "same_strongest_shell": true, "mean_change_in_the_largest_principal_value_percent": 2}, "r²SCAN": {"overlap_of_the_atoms'_spins": 0.94, "shells_with_the_same_sign_of_a": "7 of 7", "same_strongest_shell": true, "mean_change_in_the_largest_principal_value_percent": 15}, "PBEsol": {"overlap_of_the_atoms'_spins": 0.86, "shells_with_the_same_sign_of_a": "7 of 7", "same_strongest_shell": true, "mean_change_in_the_largest_principal_value_percent": 17}}, "host_crystal": {"space_group": "P2_1/c", "primitive_cell_Å": ["5.1136 0.0000 -0.0068", "0.0000 5.1816 0.0000", "-0.8647 0.0000 5.2237"], "supercell_matrix": [[-1, 2, -1], [1, 2, 1], [2, -1, -1]], "nearest_image_Å": 12.4}, "run_times": ["a rough start in PBEsol or PBEsol+U, an HSE06 relaxation, and the couplings in HSE06 and then in the three other methods, in VASP (144 atoms): 5,505 s on 16 vCPUs (Intel Xeon)."]}